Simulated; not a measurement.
{"formula": "K3Na2AuP2", "space_group": "P6_3/mmc", "property": "spin–orbit splittings at the band edges", "method": {"name": "r²SCAN with spin–orbit coupling", "program": "dft", "known_error": "In our tests on 11 semiconductors with no atom heavier than tellurium, r²SCAN's split-off energies were typically 5% under the measured ones (in Carrier and Wei, arXiv:cond-mat/0403409), while its gaps are usually too narrow, and its spin splittings have had only one test against measurement (Sakano et al., arXiv:1205.3005)."}, "notes": ["The bands, and so the gap, were made self-consistent with spin–orbit coupling, with no atom moved.", "The crystal has an inversion, which with time reversal keeps every level twofold, so no band's spins are split."], "caution": "The crystal's structure or ground state is in some doubt; see the notes after the results.", "structure": {"cell": {"a": 5.271, "c": 18.795}, "sites": [["K", "2c", "1/3", "2/3", 0.25], ["K", "4f", "1/3", "2/3", 0.0497], ["Na", "4e", 0, 0, 0.1445], ["Au", "2d", "1/3", "2/3", 0.75], ["P", "4f", "1/3", "2/3", 0.6237]], "relaxed_in": "r²SCAN+rVV10", "starting_structure": "a calculated one, made by putting other elements into a structure from the Materials Project or the Crystallography Open Database and relaxing it with the learned potential PET-OMat"}, "values": {"r²SCAN_gap_without_the_coupling_eV": 1.0, "r²SCAN_gap_with_the_coupling_eV": 0.93, "valence_top_at": "Γ", "conduction_bottom_at": "Γ", "valence_spin_splitting_meV": 0, "valence_spin_splitting_coefficient_α_eV_Å": 0, "conduction_spin_splitting_meV": 0, "conduction_spin_splitting_coefficient_α_eV_Å": 0}, "ground_state": {"method": "r²SCAN+rVV10", "program": "dft", "energy_above_hull_meV_per_atom": 18, "magnetic_order": "none"}, "notes_on_the_results": {"notes": ["Without the coupling, neither edge is a threefold level that lies clear of the other bands, so no split-off energy is given.", "The remaining notes are on the crystal's structure and ground state.", "At its size, the gap in r²SCAN+rVV10 is typically 20 to 40% too narrow, by our tests, and can be under half the real one."]}, "run_times": {"this_property": ["r²SCAN single point, 2 runs (16 atoms): 21 s (50 k-points) and 29 s (98 k-points) on 4 vCPUs (Intel Xeon).", "r²SCAN single point with band energies (16 atoms, 72 k-points, bands at 46 k-points): 24 s on 16 vCPUs (Intel Xeon).", "r²SCAN single point with band energies (16 atoms, 72 k-points, bands at 3 k-points): 26 s on 4 vCPUs (Intel Xeon).", "r²SCAN+SOC single point with band energies (16 atoms, 50 k-points, with a search for the band edges over many further k-points): 10 s on 16 vCPUs (Intel Xeon).", "Together these used 14 vCPU-minutes."]}}